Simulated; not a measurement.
{"formula": "CaGdAl3O7", "space_group": "P2_1", "property": "Mössbauer parameters", "of": {"nucleus": "155Gd"}, "method": {"name": "r²SCAN", "program": "dft", "known_error": "In our tests its isomer shifts missed 17 measured ones by 0.02 mm/s on average, of a range of 0.7."}, "notes": ["The parameters are for atoms at rest. Velocities are for the γ ray of 86.5 keV. The coupling is eQVzz, for the ground level's tabulated quadrupole moment Q of +1270 mb (Stone, IAEA, INDC(NDS)-0833, 2021).", "The isomer shift is against a source in SmPd₃, from the density at the nucleus by a straight line that is fitted to the measured shifts of 17 sites. Thirteen of those sites are in closely related silicides, and none is in an oxide. In our tests on three metals, Vzz was 0.4 to 1.6 times the measured one.", "Spin–orbit coupling is left out, which can move the gradients at and beside Gd. In our tests it moved some heavy elements' by next to nothing, and Bi's in Bi₂Se₃ by over half.", "The gradients are those of the magnetic state, whose order, uneven filling of the orbitals or slight distortion can give a site a gradient or an asymmetry that the structure's symmetry forbids.", "The remaining notes are on the crystal's structure and ground state.", "The gap in r²SCAN is typically 20 to 30% too narrow, by our tests.", "r²SCAN can choose the wrong magnetic order, or give one to a crystal that really has none."], "caution": "The crystal's structure or ground state is in some doubt; see the notes after the results.", "values": {"sites": {"Gd": {"isomer_shift_mm_per_s": 0.58, "quadrupole_coupling_mm_per_s": -8.79, "Vzz_1e21_V_per_m2": -20.0, "asymmetry": 0.25, "Vzz_axis": "at 44° to its shortest bond (to O)"}}}, "structure": {"cell": {"a": 5.071, "b": 7.703, "c": 7.719, "beta": 89.57}, "sites": [["Ca", "2a", 0.0223, 0, 0.4199], ["Gd", "2a", 0.0056, 0.6815, 0.0943], ["Al", "2a", 0.4553, 0.4851, 0.8943], ["Al", "2a", 0.4626, 0.1971, 0.607], ["Al", "2a", 0.4981, 0.3401, 0.2416], ["O", "2a", 0.1971, 0.698, 0.3761], ["O", "2a", 0.2036, 0.9814, 0.0981], ["O", "2a", 0.2806, 0.4202, 0.0839], ["O", "2a", 0.3017, 0.007, 0.679], ["O", "2a", 0.3041, 0.6869, 0.8645], ["O", "2a", 0.3102, 0.3511, 0.741], ["O", "2a", 0.3222, 0.2354, 0.4053]], "relaxed_in": "r²SCAN", "starting_structure": "a guess, made by putting other elements into another crystal's structure, and relaxing or resizing it with learned potentials"}, "ground_state": {"method": "r²SCAN", "program": "dft", "energy_above_hull_meV_per_atom": 17, "magnetic_order": "ferromagnetic", "kind_of_order_is_decided_in_this_method": false}, "notes_on_the_results": {"notes": ["No hyperfine field is given, since in our tests at Eu and Gd its contact part was 3 to 8 times the whole measured field.", "The remaining notes are on the crystal's structure and ground state.", "The magnetic order is undecided, since the lowest states are too close to rank with confidence.", "The gap depends on the order: in r²SCAN and on the same k-points, another state, with opposed spins and no net moment, has a gap that is 0.08 eV wider."]}, "run_times": {"this_property": ["r²SCAN single point with electric field gradients (24 atoms, 128 k-points, spin-polarised): 2.0 min on 16 vCPUs (Intel Xeon)."]}}